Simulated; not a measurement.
{"formula": "MgSe2", "space_group": "Pa-3", "property": "point defect", "of": {"defect": "Br on Se's site"}, "method": {"name": "r²SCAN supercell at one k-point, searched from several starting structures in PBEsol, corrected for its size, and set against HSE06's band edges", "program": "VASP 6.6.1, with our DFT code for the band edges and the permittivity, and pydefect 0.10.1 for the correction"}, "notes": ["Charges from +1 to −1 were calculated, in a supercell of 48 atoms whose images lie 11.2 Å apart. There, at one mean-value k-point, away from Γ, VASP relaxed eleven defect structures with PBEsol, and then, with r²SCAN, the best at each charge that the defect held. A relaxation stops, often at its first step in the second functional, once it is predicted to gain under 4 meV more in the first or 8 meV in the second, and that gain is counted. One that runs out of steps may have up to 50 meV left. The size correction (after Kumagai and Oba) uses a static permittivity of 10.1.", "The remaining notes are on the crystal's structure and ground state.", "The gap in r²SCAN is typically 20 to 30% too narrow, by our tests."], "caution": "Some of these results are doubtful; see the notes after them.", "values": {"host_band_gap_eV": 2.64, "stable_charges": [1, 0, -1], "transition_levels": [{"charges": "+1/0", "above_valence_band_eV": 0.47, "below_conduction_band_eV": 2.16}, {"charges": "0/-1", "above_valence_band_eV": 1.38, "below_conduction_band_eV": 1.26}], "formation_energy_with_fermi_level_at_valence_band_top_eV": {"+1": 0.77, "0": 1.24, "-1": 2.62}, "formation_energy_with_fermi_level_in_mid_gap_eV": 1.24, "growth_for_these_energies": {"favours_the_defect": "most", "chemical_potentials_from_elements_at_0_K_eV": {"Br": -1.08, "Se": 0.0}, "in_equilibrium_with": ["solid MgBr₂ from the Materials Project"]}, "unpaired_electrons": {"+1": 0, "0": 1, "-1": 0}, "capture_of_a_carrier": {"charge_before": -1, "captures": "hole", "zero_phonon_line_eV": 1.38, "relaxation_energy_eV": 0.42, "mean_phonon_energy_meV": 25, "huang_rhys_factor": 16.7, "classical_barrier_to_nonradiative_capture_eV": 0.55, "emission_peak_if_radiative_eV": 0.96, "emission_width_at_300_K_eV": 0.36}}, "structure": {"cell": {"a": 6.473}, "sites": [["Mg", "4a", 0, 0, 0], ["Se", "8c", 0.394, 0.394, 0.394]], "relaxed_in": "r²SCAN", "starting_structure": "a calculated one from the Materials Project"}, "ground_state": {"method": "r²SCAN", "program": "our DFT code", "energy_above_hull_meV_per_atom": 0, "magnetic_order": "none"}, "notes_on_the_results": {"notes": ["Aligned by the mean electrostatic potential, HSE06's valence-band top lies 0.34 eV below r²SCAN's, and its conduction-band bottom 0.23 eV above r²SCAN's, whose gap is 2.07 eV with the supercell's settings. Unless it is said below, a deep level stays put while those edges move, so its depth changes by that edge's shift.", "At a charge of +1, it has 1 Se at 2.46 Å and 3 Mg at 2.92 Å, where Se had 1 Se at 2.38 Å and 3 Mg at 2.73 Å. At a charge of 0, with one unpaired electron and 65% of the atoms' spin on one Se, it has 3 Mg at 2.74 Å and 1 Se at 2.93 Å, where Se had 1 Se at 2.38 Å and 3 Mg at 2.73 Å. At a charge of −1, it has 3 Mg at 2.66 Å, where Se had 1 Se at 2.38 Å and 3 Mg at 2.73 Å (of which 1 Se is now 3.25 Å away), and lies 0.5 Å off the site.", "At a charge of −1 the defect can capture a hole from the valence-band top, which frees 1.38 eV. The atoms then move, by 3.4 amu^½ Å in mass-weighted distance, and give 0.42 eV to phonons, so the emission peaks at 0.96 eV. Of that relaxation, 0.09 eV is the correction for the cell's size, mostly for the ions' polarisation beyond it. The motion and its forces are only those within the cell. By the forces that set off that motion, the phonons' mean energy is 25 meV, and so the Huang–Rhys factor is 17. That makes the band 0.24 eV wide at half its height in the cold, and 0.36 eV at 300 K. The two states' parabolas cross 0.55 eV up, which is the classical barrier to capture without light. Any error in HSE06's gap passes into these energies. Stiff modes rule the phonons' mean energy, so the Huang–Rhys factor is a lower bound. In our tests in GaN, this method's emission peaks were 0.15 to 0.9 eV too low.", "Br₂ is taken as no richer than at 1000 K and 1 bar, and all else is at 0 K. With the Fermi level less than 0.01 eV below the conduction-band bottom its energy is below zero, so it would form until it had pushed the Fermi level back.", "Only the nearest neighbours are listed, so longer bonds may be left out. HSE06 often makes so wide a gap too narrow, by a few tenths of an eV or, in the widest, by over 2 eV, so levels may lie further from one edge or both than is given, and one just inside the true gap may be missed. The edges' error also passes into the formation energies of charged states, and of those with a shallow or localised carrier."], "on_the_method": {"known_error": "Twenty donors' levels were 0.15 eV from measured ones on average, but the seven deeper than 0.1 eV were 0.4 off and the worst 1.4; formation energies were 0.5 eV off for Schottky and Frenkel pairs, nearly all in halides, and a like calculation of neutral oxygen vacancies was 0.8 eV off."}}, "run_times": {"this_property": ["Our DFT code, r²SCAN single point (12 atoms, 32 k-points): 5 s on 4 vCPUs (AMD EPYC).", "Our DFT code, HSE06 single point with band energies (12 atoms, 32 k-points, bands at 2 k-points): 33 s on 16 vCPUs (AMD EPYC).", "Our DFT code, r²SCAN single point with band energies (12 atoms, 5×5×5 k-mesh, bands at 4 k-points): 9 s on 4 vCPUs (AMD EPYC).", "Our DFT code, r²SCAN DFPT Γ-point phonons, permittivity and Born charges with their ground state (12 atoms, 54 k-points, further k-points of its own for the field's response): 22 s on 16 vCPUs (AMD EPYC).", "pydefect, finite-size charge corrections, 11 runs: 2 to 4 s each on 4 vCPUs (AMD EPYC), summing to 29 s.", "Its runs, timed or not, include those on the perfect crystal, and any on an element, but not those behind its hull of competing phases."]}}